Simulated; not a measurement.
{"fragment": "CH3NH", "formula": "CH4N", "face": "CsCl-type RuSi(110)", "about": "Part of a network of reactions for the thermal atomic layer deposition of RuSi on itself. The slab was cut from the crystal at rev-vdW-DF2's lattice (a = 2.931 Å), and is 6.3 Å thick, with its lowest 50% of atoms held and Ru and Si outermost. In rev-vdW-DF2 it had the lowest surface energy of 8 endings of 5 low-index faces that aren't polar, each in its smallest cell, at chemical potentials midway between those of the film's equilibria with its two neighbouring solids. In rev-vdW-DF2's tests of this slab with Cl, CO and an adatom, a finer k-mesh than the energies' moved an energy of adsorption by up to 0.03 eV (1.5%), a wider cell (where the site was the same) by 0.02 eV (1.1%), and more held layers by 0.04 eV (2.2%), where the percentages are of those energies' mean size. The film is taken to be this form of the crystal, though it may grow in another, or be amorphous.", "method": "Plane-wave PAW DFT. rev-vdW-DF2 made the structures and vibrations, from starts that learned potentials proposed, and r²SCAN+rVV10, optB88-vdW and RPBE are single points on those structures. optB88-vdW is close kin to rev-vdW-DF2, so their agreement shows little, and RPBE has no dispersion, so it binds large fragments too weakly. A star marks what is adsorbed. Each fragment is alone in its cell on a clean face, where a film that grows is crowded and rough. Energies are electronic, with no zero-point energy unless they say so. The slab is Ru32Si32, with its lowest 32 atoms held, in a cell of 0.97 nm² by 22.5 Å, with a dipole correction. Its k-mesh is 2×2 shifted for structures and 3×3 for energies, which are extrapolated from a Gaussian smearing of 0.2 eV. Each energy had a search for lower electronic states. rev-vdW-DF2's also tested for a magnet, and the other methods have spin only where it found one. Free molecules and solids were relaxed in rev-vdW-DF2 too, in cells and meshes of their own, and each method has one cutoff for them and the slab. Atoms count as bonded within 1.22 times the sum of their covalent radii plus 0.1 Å, and hollows of different stacking aren't told apart. Wavenumbers are with the slab held still, so by the reduced mass the stretch of a bond to one of its atoms is too low, by up to about half where that atom is much the lighter.", "search": "The learned potential PET-MAD relaxed 40 starts, which were made by docking it at random sites. It then tried 16 changes to the lowest. Another learned potential relaxed 96 more starts. DFT relaxed 4 of the proposed structures.", "known_errors": ["Against 9 binding energies of H, O and small molecules on Ru, Rh and Ir, derived from measurements, the mean absolute error was 0.33 eV (29% of the mean size) in rev-vdW-DF2, 0.49 (43%) in r²SCAN+rVV10, 0.33 (29%) in optB88-vdW and 0.29 (25%) in RPBE. In rev-vdW-DF2, all of them were too strong. RPBE's error is mostly that of NH₃ and two alkanes, which it binds too weakly or not at all. In rev-vdW-DF2, 7 differences between them of over 0.2 eV (0.61 on average) were 25% off, and 100% had the right sign. So rev-vdW-DF2 missed our pass mark (0.2 eV and 25%, with differences under 50% off and 85% right in sign). Trends between faces are barely tested. No measured case had a halogen, a precursor or a large ligand, or was on Mo or a compound.", "A random 75 early fragments were searched again, about three times as hard and from another seed. In rev-vdW-DF2 that found a state over 0.1 eV lower (3% of a mean formation energy) in 6 of them, by at most 0.8 eV. The larger ones among them had had about 50 to 65 starts on PET-MAD, where later ones have 112."], "formation_energy_eV": {"reaction": "CH4(g) + NH3(g) → CH3NH* + 1.5 H2(g)", "rev-vdW-DF2": 0.54, "r²SCAN+rVV10": 0.63, "optB88-vdW": 0.48, "RPBE": 1.35, "range": "0.87 eV, 116% of their mean size (0.15 eV without RPBE)", "signs": "agree"}, "in_rev-vdW-DF2": {"bonded": "N to 1 Ru and 1 Si", "bonds_to_the_slab_Å": {"N5–Si(s)": [1.84], "N5–Ru(s)": [2.27]}, "own_bonds_Å": {"C1–H2": 1.1, "C1–H3": 1.1, "C1–H4": 1.1, "C1–N5": 1.48, "N5–H6": 1.02}, "bader_charge_e": -0.61, "bader_charges_e": {"C1": 0.31, "H2": 0.01, "H3": 0.01, "H4": 0.02, "N5": -1.33, "H6": 0.36}, "work_function_eV": {"clean": 5.14, "with_it": 4.46}, "d_band_centre_of_the_bonded_atoms_when_clean_eV": -1.33, "largest_move_of_a_slab_atom_Å": 0.31, "wavenumbers_cm-1": "109 129 194 271 315 478 773 1014 1037 1097 1326 1389 1412 1439 2899 2964 2998 3361", "poses_and_their_eV_above_it_on_the_structures_mesh": [["N to 1 Ru and 1 Si", 0.0], ["N to 1 Ru and 1 Si", 0.03]], "structure_Å": "C1 0.00 0.00 2.79; H2 0.78 -0.16 3.55; H3 0.16 0.99 2.34; H4 -0.99 -0.01 3.26; N5 0.08 -1.03 1.73; H6 0.02 -1.96 2.15; Si(s) 1.25 -0.94 0.31; Ru(s) -1.29 -0.85 -0.07"}, "run_times": ["a search for a fragment's poses with the learned potential PET-MAD (70 atoms): 447 s on 16 vCPUs (Intel Xeon).", "relaxations with a learned potential, and not DFT (70 atoms): 12 s on one shared H100.", "rev-vdW-DF2 relaxation of a slab, 5 runs (64 to 70 atoms): 22 to 231 s each on 16 vCPUs (AMD EPYC, Intel Xeon).", "rev-vdW-DF2 single point on a slab, with a search for lower electronic states, 3 runs (64 to 70 atoms): 13 to 151 s each on 16 vCPUs (AMD EPYC).", "r²SCAN+rVV10 single point on a slab, with a search for lower electronic states, 2 runs (64 to 70 atoms): 57 to 76 s each on 16 vCPUs (AMD EPYC).", "optB88-vdW single point on a slab, with a search for lower electronic states, 2 runs (64 to 70 atoms): 25 to 43 s each on 16 vCPUs (AMD EPYC, Intel Xeon).", "RPBE single point on a slab, with a search for lower electronic states, 2 runs (64 to 70 atoms): 15 to 20 s each on 16 vCPUs (AMD EPYC).", "rev-vdW-DF2 force constants of an adsorbate by finite differences in the DFT code (70 atoms): 305 s on 16 vCPUs (AMD EPYC)."]}